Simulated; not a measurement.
{"formula": "Sm5Tb3N8", "space_group": "R-3m", "property": "relaxed structure and formation energy", "method": {"name": "r²SCAN", "program": "our DFT code", "known_error": "On compounds of trivalent lanthanides with 4f in the core in our tests, it missed measured volumes by 1.5% and five formation enthalpies by 0.1 eV per atom on average. Its competing phases and elements may have used any of our builds. Put on one zero, their energies agreed within 0.13 meV per atom in nine of ten, but about one magnetic run in fifty ended in another state."}, "notes": ["A learned potential took the relaxation's first steps, and DFT finished it. No distortion of lower symmetry was looked for, except any that an order of spins or orbitals brings, so the crystal may be unstable against one.", "The hull is built from a list of measured and predicted phases of these elements, in the same method. Most of those were relaxed by a learned potential and then loosely by DFT, which in a few left the potential's cell as it was.", "A label such as Sm1 counts that element's sites, in the structure's order.", "Our list of phases has no other structure of this formula, so none was compared.", "Sm and Tb are calculated as trivalent, with their 4f electrons held in the core, so those moments and levels are left out. Their PAW files are pslibrary's, regenerated with an added f projector that was set by agreement with VASP.", "Holding 4f in the core leaves false steps in formation energy from one lanthanide to the next. The energy above the hull mostly cancels these steps. A frozen 4f shell overstates the lanthanides' contraction. In our r²SCAN tests against measured cells, insulators' volumes were typically 2% too large with Pr or Nd and 1 to 2% too small with Dy to Tm, against 0.5% too large with Y, La or Lu. Sm's empty 4f level may really lie below the conduction band, and narrow the gap."], "caution": "Some of these results are doubtful; see the notes after them.", "values": {"formation_energy_eV_per_atom": -1.812, "energy_above_hull_meV_per_atom": 6, "band_gap_eV": 0.22, "gap_is_direct": true, "least_direct_gap_eV": 0.22, "density_g_per_cm3": 8.87, "volume_Å3_per_atom": 15.69, "magnetic_order_without_4f_moments": "none", "dimensions_of_bonding": 3, "is_polar": false, "nearest_neighbours_Å": {"Tb–N": 2.49, "Sm–N": 2.5}, "neighbours": {"Sm1": "6 N at 2.50 Å, 6 Tb at 3.54 Å and 6 Sm at 3.54 Å [SmN₆ octahedron]", "Sm2": "6 N at 2.50 Å, 6 Sm at 3.54 Å and 6 Tb at 3.54 Å [SmN₆ octahedron]", "Sm3": "6 N at 2.52 Å, 8 Sm at 3.54 Å and 4 Tb at 3.54 Å [SmN₆ octahedron]", "Tb": "6 N at 2.49 Å, 8 Sm at 3.54 Å and 4 Tb at 3.54 Å [TbN₆ octahedron]", "N1": "3 Tb at 2.49 Å and 3 Sm at 2.52 Å", "N2": "2 Tb at 2.49 Å and 4 Sm (2 at 2.50 and 2 at 2.52 Å)"}, "lowest_mixture_of_other_formulas": [{"formula": "SmN", "space_group": "Fm-3m", "share_of_atoms": 0.625, "formation_energy_eV_per_atom": -1.745, "structure_is_from": "the Materials Project"}, {"formula": "TbN", "space_group": "Fm-3m", "share_of_atoms": 0.375, "formation_energy_eV_per_atom": -1.939, "structure_is_from": "the Materials Project"}], "energy_above_that_mixture_meV_per_atom": 6}, "structure": {"cell": {"a": 7.08, "c": 17.346}, "sites": [["Sm", "3a", 0, 0, 0], ["Sm", "3b", 0, 0, 0.5], ["Sm", "9d", 0.5, 0, 0.5], ["Tb", "9e", 0.5, 0, 0], ["N", "6c", 0, 0, 0.2518], ["N", "18h", 0.1654, 0.8346, 0.5846]], "relaxed_in": "r²SCAN", "before_relaxation": {"source": "a calculated one from the Alexandria database", "space_group": "R-3m", "cell": {"a": 7.11, "c": 17.418}, "sites": [["Sm", "3a", 0, 0, 0], ["Sm", "3b", 0, 0, 0.5], ["Sm", "9d", 0.5, 0, 0.5], ["Tb", "9e", 0.5, 0, 0], ["N", "6c", 0, 0, 0.2518], ["N", "18h", 0.1654, 0.8346, 0.5846]]}}, "notes_on_the_results": {"notes": ["With a gap as narrow as this crystal's, r²SCAN can put the wrong valley lowest, as it does in Ge.", "Through their 6 N, Sm1 and Sm2 each share edges with 6 Sm and 6 Tb, and corners with 6 Sm (Sm–N–Sm 179°). Through its 6 N, Sm3 shares edges with 8 Sm and 4 Tb, and corners with 6 Tb. Through its 6 N, Tb shares edges with 8 Sm and 4 Tb, and corners with 6 Sm.", "The formation energy is relative to rhombohedral Sm, hcp Tb (taken without spin, though weak 5d moments would lower that metal by about 20 meV per atom in r²SCAN with 4f frozen) and N₂ molecules.", "No moments survive from a start with parallel spins.", "The band gap is direct, at Γ.", "In r²SCAN, a gap as narrow as this crystal's is often half the real one, or less."]}, "run_times": {"relaxation_and_ground_state": ["The learned potential PET-OMat, first guess at the structure, which DFT may not use (16 atoms): 11 s on 4 vCPUs (AMD EPYC).", "Our DFT code, r²SCAN single point, 5 runs (16 atoms): from 7 s (4×4×4 k-mesh, light settings) to 27 s (6×6×6 k-mesh) on 4 vCPUs (Intel Xeon), summing to 85 s.", "Our DFT code, r²SCAN relaxation (16 atoms, 4×4×4 k-mesh, 6 steps): 26 s on 4 vCPUs (Intel Xeon).", "Our DFT code, r²SCAN single point with band energies (16 atoms, 108 k-points, bands at 60 k-points): 12 s on 16 vCPUs (Intel Xeon).", "Our DFT code, r²SCAN single point with band energies, 2 runs (16 atoms, 108 k-points, bands at 3 k-points): 14 to 15 s each on 4 vCPUs (Intel Xeon).", "Together these used 13 vCPU-minutes."]}}